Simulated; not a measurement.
{"formula": "C11H11ClN4O2", "space_group": "Cc", "property": "spin–orbit splittings at the band edges", "method": {"name": "r²SCAN with spin–orbit coupling", "program": "dft", "known_error": "In our tests on 11 semiconductors with no atom heavier than tellurium, r²SCAN's split-off energies were typically 5% under the measured ones (in Carrier and Wei, arXiv:cond-mat/0403409), while its gaps are usually too narrow, and its spin splittings have had only one test against measurement (Sakano et al., arXiv:1205.3005)."}, "notes": ["The bands, and so the gap, were made self-consistent with spin–orbit coupling, with no atom moved.", "Coordinates of k are in the reciprocal axes of the conventional cell.", "The remaining notes are on the crystal's structure and ground state.", "In a crystal of molecules, the gap in r²SCAN+rVV10 was typically 35 to 45% narrower than by G₀W₀ in our tests."], "values": {"r²SCAN_gap_without_the_coupling_eV": 3.31, "r²SCAN_gap_with_the_coupling_eV": 3.31, "valence_top_at": "zone-boundary point k = (0.5, 0.5, 0)", "conduction_bottom_at": "near k = (0, 0.63, 0)", "valence_spin_splitting_meV": 0, "valence_spin_splitting_coefficient_α_eV_Å": "under 0.05", "conduction_spin_splitting_meV": 0}, "structure": {"cell": {"a": 12.702, "b": 7.639, "c": 11.716, "beta": 102.71}, "sites": [["C", "4a", 0, 0.0071, 0], ["C", "4a", 0.004, 0.1144, 0.5908], ["C", "4a", 0.0471, 0.0352, 0.4064], ["C", "4a", 0.0552, 0.2738, 0.5884], ["C", "4a", 0.0965, 0.1971, 0.4067], ["C", "4a", 0.103, 0.3177, 0.4962], ["C", "4a", 0.2454, 0.1933, 0.0608], ["C", "4a", 0.2573, 0.3352, 0.8684], ["C", "4a", 0.3173, 0.2808, 0.7759], ["C", "4a", 0.3383, 0.0674, 0.9157], ["C", "4a", 0.4313, 0.1944, 0.4347], ["H", "4a", 0.0447, 0.0563, 0.8359], ["H", "4a", 0.0557, 0.3673, 0.6581], ["H", "4a", 0.1425, 0.4424, 0.4937], ["H", "4a", 0.1644, 0.2481, 0.048], ["H", "4a", 0.171, 0.3523, 0.8309], ["H", "4a", 0.2442, 0.0596, 0.0924], ["H", "4a", 0.2894, 0.4594, 0.908], ["H", "4a", 0.301, 0.2722, 0.1254], ["H", "4a", 0.4067, 0.0434, 0.7699], ["H", "4a", 0.4092, 0.3264, 0.5769], ["H", "4a", 0.4651, 0.417, 0.1617], ["O", "4a", 0.3276, 0.3653, 0.691], ["O", "4a", 0.4699, 0.1833, 0.3463], ["N", "4a", 0.2771, 0.1914, 0.95], ["N", "4a", 0.3582, 0.1183, 0.8083], ["N", "4a", 0.3698, 0.0724, 0.4765], ["N", "4a", 0.4464, 0.3367, 0.5083], ["Cl", "4a", 0.1487, 0.2517, 0.2857]], "relaxed_in": "r²SCAN+rVV10", "starting_structure": "a measured one from the Crystallography Open Database"}, "ground_state": {"method": "r²SCAN+rVV10", "program": "dft", "energy_above_hull_meV_per_atom": 218, "magnetic_order": "none"}, "notes_on_the_results": {"notes": ["Without the coupling, neither edge is a threefold level that lies clear of the other bands, so no split-off energy is given.", "Spins at the valence edge: the band's two branches lie within 1 meV of each other. Near the zone-boundary point k = (0.5, 0.5, 0) they have no splitting that is linear in k, or one with a coefficient under 0.05 eV Å.", "Spins at the conduction edge: the band's two branches lie within 1 meV of each other. The edge is a valley away from the k-points at which time reversal makes them meet, so it has no linear coefficient."]}, "run_times": {"this_property": ["r²SCAN single point, 2 runs (58 atoms): 21 s (18 k-points) and 35 s (75 k-points) on 16 vCPUs (Intel Xeon).", "r²SCAN single point with band energies, 2 runs (58 atoms, 18 k-points): 25 s (bands at 56 k-points) and 39 s (bands at 38 k-points) on 16 vCPUs.", "r²SCAN+SOC single point with band energies (58 atoms, 18 k-points, with a search for the band edges over many further k-points): 78 s on 16 vCPUs (AMD EPYC).", "Together these used 53 vCPU-minutes."]}}